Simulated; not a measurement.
{"series": "Al0.75Sc0.25N with 3 X on cation sites and 1 cation vacancy, in a cell of 48 formula units, as a film at +1% strain", "what_changes": "the element X", "about": "These values are gathered from the members' own records, and the series may have further members that aren't given here. A pair of members is compared in the methods that have both. The methods disagree on it if two put it in opposite orders, each by more than any stated margin, and it's otherwise too close to tell if one is within that margin. Signs are counted likewise. A percentage is null where the mean size is within the margin. Agreement between methods doesn't show that they're right.", "quantities": [{"quantity": "the wurtzite phase's gap, in eV", "methods_and_checks": ["DFT, from structures that the learned potential PET-MAD proposed. Each semilocal functional has its own relaxations, and any other method is a single point on those of r²SCAN+rVV10. A film is a bulk cell, strained from its own composition's stress-free wurtzite phase. The gap counts a defect's level. The nearest checks against measurements follow. The HSE06 gap, against AlScN, AlBN, AlYN and ZnMgO films: 12% off on 13 values (mark 10%); the changes are 39% off; 7 of 8 go the right way. This missed our marks."], "members": [{"member": "Hf", "r²SCAN+rVV10": 2.84, "r²SCAN": 2.85, "PBEsol": 2.45, "LDA": 2.41, "HSE06": 3.67}, {"member": "Zr", "r²SCAN+rVV10": 2.75, "r²SCAN": 2.76, "PBEsol": 2.37, "LDA": 2.33, "HSE06": 3.57}, {"member": "Si", "r²SCAN+rVV10": 3.09, "r²SCAN": 3.11, "PBEsol": 2.69, "LDA": 2.66, "HSE06": 3.97}], "agreement": {"margin": 0.03, "all methods": {"on_each_member's_sign": {"agree": 3, "disagree": 0}, "on_each_pair's_order": {"agree": 3, "disagree": 0}}, "r²SCAN against r²SCAN+rVV10": {"on_each_member's_sign": {"agree": 3, "disagree": 0}, "on_each_pair's_order": {"agree": 3, "disagree": 0}, "mean_difference": 0.0133, "mean_absolute_difference_as_percent_of_the_mean_size": 0.5, "mean_absolute_difference_in_changes_between_members_as_percent_of_their_mean_size": 2.9}, "PBEsol against r²SCAN+rVV10": {"on_each_member's_sign": {"agree": 3, "disagree": 0}, "on_each_pair's_order": {"agree": 3, "disagree": 0}, "mean_difference": -0.39, "mean_absolute_difference_as_percent_of_the_mean_size": 13.5, "mean_absolute_difference_in_changes_between_members_as_percent_of_their_mean_size": 5.9}, "LDA against r²SCAN+rVV10": {"on_each_member's_sign": {"agree": 3, "disagree": 0}, "on_each_pair's_order": {"agree": 3, "disagree": 0}, "mean_difference": -0.427, "mean_absolute_difference_as_percent_of_the_mean_size": 14.7, "mean_absolute_difference_in_changes_between_members_as_percent_of_their_mean_size": 2.9}, "HSE06 against r²SCAN+rVV10": {"on_each_member's_sign": {"agree": 3, "disagree": 0}, "on_each_pair's_order": {"agree": 3, "disagree": 0}, "mean_difference": 0.843, "mean_absolute_difference_as_percent_of_the_mean_size": 29.1, "mean_absolute_difference_in_changes_between_members_as_percent_of_their_mean_size": 17.6}}}, {"quantity": "the barrier to uniform reversal by the layered hexagonal structure, in meV per formula unit", "methods_and_checks": ["DFT, from structures that the learned potential PET-MAD proposed. Each semilocal functional has its own relaxations, and any other method is a single point on those of r²SCAN+rVV10. A film is a bulk cell, strained from its own composition's stress-free wurtzite phase. A barrier is its top over the starting state, so it leaves out the larger climb from any lower structure on the way. Barriers have no measured values. The nearest checks against measurements follow, for r²SCAN+rVV10. The steepest slope of a uniform reversal's energy against its polarisation, in stress-free cells, against alloy films' coercive fields: 4.0 times as large on 9 values (mark 50%). This missed our marks. In clamped AlScN it's 6 times. Films switch by nuclei and moving walls. That slope's relative changes, against those of coercive fields: the changes are 39% off; 12 of 14 go the right way. This met our marks."], "members": [{"member": "Hf", "r²SCAN+rVV10": 146.3, "r²SCAN": 155.8, "PBEsol": 108.1, "LDA": 102.6, "HSE06": 146.9}, {"member": "Zr", "r²SCAN+rVV10": 150.5, "r²SCAN": 159.7, "PBEsol": 111.1, "LDA": 106.3, "HSE06": 147.8}, {"member": "Si", "r²SCAN+rVV10": 225.9, "r²SCAN": 235.5, "PBEsol": 186.8, "LDA": 182.2, "HSE06": 226.0}], "agreement": {"margin": 2.0, "all methods": {"on_each_member's_sign": {"agree": 3, "disagree": 0}, "on_each_pair's_order": {"agree": 2, "disagree": 0, "too_close_to_tell": 1}}, "r²SCAN against r²SCAN+rVV10": {"on_each_member's_sign": {"agree": 3, "disagree": 0}, "on_each_pair's_order": {"agree": 3, "disagree": 0}, "mean_difference": 9.43, "mean_absolute_difference_as_percent_of_the_mean_size": 5.4, "mean_absolute_difference_in_changes_between_members_as_percent_of_their_mean_size": 0.5}, "PBEsol against r²SCAN+rVV10": {"on_each_member's_sign": {"agree": 3, "disagree": 0}, "on_each_pair's_order": {"agree": 3, "disagree": 0}, "mean_difference": -38.9, "mean_absolute_difference_as_percent_of_the_mean_size": 22.3, "mean_absolute_difference_in_changes_between_members_as_percent_of_their_mean_size": 1.5}, "LDA against r²SCAN+rVV10": {"on_each_member's_sign": {"agree": 3, "disagree": 0}, "on_each_pair's_order": {"agree": 3, "disagree": 0}, "mean_difference": -43.9, "mean_absolute_difference_as_percent_of_the_mean_size": 25.2, "mean_absolute_difference_in_changes_between_members_as_percent_of_their_mean_size": 0.6}, "HSE06 against r²SCAN+rVV10": {"on_each_member's_sign": {"agree": 3, "disagree": 0}, "on_each_pair's_order": {"agree": 2, "disagree": 0, "too_close_to_tell": 1}, "mean_difference": -0.667, "mean_absolute_difference_as_percent_of_the_mean_size": 0.7, "mean_absolute_difference_in_changes_between_members_as_percent_of_their_mean_size": 4.1}}}, {"quantity": "the barrier on the lowest free path found, in meV per formula unit", "methods_and_checks": ["DFT, from structures that the learned potential PET-MAD proposed. Each semilocal functional has its own relaxations, and any other method is a single point on those of r²SCAN+rVV10. A film is a bulk cell, strained from its own composition's stress-free wurtzite phase. A barrier is its top over the starting state, so it leaves out the larger climb from any lower structure on the way. On a free path the rows of atoms needn't reverse in step, so its barrier depends on the cell's size. The main method is r²SCAN+rVV10. The other methods have only the saddle that is highest in the main one. Barriers have no measured values. The nearest checks against measurements follow, for r²SCAN+rVV10. The steepest slope of a uniform reversal's energy against its polarisation, in stress-free cells, against alloy films' coercive fields: 4.0 times as large on 9 values (mark 50%). This missed our marks. In clamped AlScN it's 6 times. Films switch by nuclei and moving walls. That slope's relative changes, against those of coercive fields: the changes are 39% off; 12 of 14 go the right way. This met our marks."], "members": [{"member": "Hf", "r²SCAN+rVV10": 42.1, "r²SCAN": 41.7, "PBEsol": 37.9, "LDA": 38.1, "HSE06": 40.5}, {"member": "Zr", "r²SCAN+rVV10": 46.5, "r²SCAN": 46.1, "PBEsol": 41.8, "LDA": 42.0, "HSE06": 44.2}, {"member": "Si", "r²SCAN+rVV10": 63.4, "r²SCAN": 61.9, "PBEsol": 59.9, "LDA": 61.5, "HSE06": 61.3}], "agreement": {"margin": 2.0, "all methods": {"on_each_member's_sign": {"agree": 3, "disagree": 0}, "on_each_pair's_order": {"agree": 3, "disagree": 0}}, "r²SCAN against r²SCAN+rVV10": {"on_each_member's_sign": {"agree": 3, "disagree": 0}, "on_each_pair's_order": {"agree": 3, "disagree": 0}, "mean_difference": -0.767, "mean_absolute_difference_as_percent_of_the_mean_size": 1.5, "mean_absolute_difference_in_changes_between_members_as_percent_of_their_mean_size": 5.2}, "PBEsol against r²SCAN+rVV10": {"on_each_member's_sign": {"agree": 3, "disagree": 0}, "on_each_pair's_order": {"agree": 3, "disagree": 0}, "mean_difference": -4.13, "mean_absolute_difference_as_percent_of_the_mean_size": 8.2, "mean_absolute_difference_in_changes_between_members_as_percent_of_their_mean_size": 5.6}, "LDA against r²SCAN+rVV10": {"on_each_member's_sign": {"agree": 3, "disagree": 0}, "on_each_pair's_order": {"agree": 3, "disagree": 0}, "mean_difference": -3.47, "mean_absolute_difference_as_percent_of_the_mean_size": 6.8, "mean_absolute_difference_in_changes_between_members_as_percent_of_their_mean_size": 12.2}, "HSE06 against r²SCAN+rVV10": {"on_each_member's_sign": {"agree": 3, "disagree": 0}, "on_each_pair's_order": {"agree": 3, "disagree": 0}, "mean_difference": -2.0, "mean_absolute_difference_as_percent_of_the_mean_size": 3.9, "mean_absolute_difference_in_changes_between_members_as_percent_of_their_mean_size": 3.3}}}, {"quantity": "the polarisation that reverses by the layered hexagonal structure, in μC/cm²", "methods_and_checks": ["DFT, from structures that the learned potential PET-MAD proposed. Each semilocal functional has its own relaxations, and any other method is a single point on those of r²SCAN+rVV10. A film is a bulk cell, strained from its own composition's stress-free wurtzite phase. The nearest checks against measurements follow, for r²SCAN+rVV10. The polarisation, against the remanent one of AlScN, AlBN, AlYN, AlGdN, GaScN and ZnMgO films: 7% off on 15 values (mark 10%); the changes are 37% off; 6 of 6 go the right way. This met our marks."], "members": [{"member": "Hf", "r²SCAN+rVV10": 94.7, "r²SCAN": 95.8, "PBEsol": 91.3, "LDA": 91.0}, {"member": "Zr", "r²SCAN+rVV10": 94.7, "r²SCAN": 95.7, "PBEsol": 91.2, "LDA": 91.0}, {"member": "Si", "r²SCAN+rVV10": 110.9, "r²SCAN": 111.4, "PBEsol": 109.3, "LDA": 110.0}], "agreement": {"margin": 0.3, "all methods": {"on_each_member's_sign": {"agree": 3, "disagree": 0}, "on_each_pair's_order": {"agree": 2, "disagree": 0, "too_close_to_tell": 1}}, "r²SCAN against r²SCAN+rVV10": {"on_each_member's_sign": {"agree": 3, "disagree": 0}, "on_each_pair's_order": {"agree": 2, "disagree": 0, "too_close_to_tell": 1}, "mean_difference": 0.867, "mean_absolute_difference_as_percent_of_the_mean_size": 0.9, "mean_absolute_difference_in_changes_between_members_as_percent_of_their_mean_size": 3.7}, "PBEsol against r²SCAN+rVV10": {"on_each_member's_sign": {"agree": 3, "disagree": 0}, "on_each_pair's_order": {"agree": 2, "disagree": 0, "too_close_to_tell": 1}, "mean_difference": -2.83, "mean_absolute_difference_as_percent_of_the_mean_size": 2.8, "mean_absolute_difference_in_changes_between_members_as_percent_of_their_mean_size": 11.7}, "LDA against r²SCAN+rVV10": {"on_each_member's_sign": {"agree": 3, "disagree": 0}, "on_each_pair's_order": {"agree": 2, "disagree": 0, "too_close_to_tell": 1}, "mean_difference": -2.77, "mean_absolute_difference_as_percent_of_the_mean_size": 2.8, "mean_absolute_difference_in_changes_between_members_as_percent_of_their_mean_size": 17.3}}}]}